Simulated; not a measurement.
{"formula": "Ga3AlP4", "space_group": "P-43m", "property": "barrier to an ion's migration", "of": {"ion": "Al", "charge": 3, "mechanism": "vacancy", "path": "the easiest"}, "method": {"name": "HSE06 in a supercell, on paths from nudged elastic bands in the learned potential PET-OMat", "program": "The DFT code, with UPET 0.3.1 and ASE 3.30 for the paths", "known_error": "In our tests on 21 barriers of charged defects in insulators, nearly all of them vacancies, HSE06 missed the measured one by 0.16 eV on average and was too low in 17, where r²SCAN missed by 0.13 eV; none of those had a charge of over 2, for which supercells err more; the highest of those barriers is about 2.7 eV."}, "notes": ["The barrier is the least energy, above the lowest form of one isolated vacancy, at which the hops that were found join into an endless path. The energy to make the vacancy, its binding to other defects, and zero-point motion are left out.", "The potential's own values and the size corrections come from structures that the learned potential PET-OMat relaxed and DFT didn't. The potential was trained on PBE, and has no notion of charge.", "Each energy has its own size correction, for the strain between the defect and its periodic copies, which the potential finds in a cell of 256 atoms. By a sum over point charges, the charge's interaction with its copies makes the barrier too high by about 5.0 eV divided by the static permittivity, which wasn't calculated.", "HSE06 samples the supercell's whole zone with one special k-point.", "Within one search, any second potential only recalculates the energies, with no atom moved, and its figures aren't given here.", "The search follows a limited number of forms and hops, and can miss a lower path.", "Fixed settings of the search for hops, unless a run says otherwise: BFGS relaxes the defect's forms to 0.015 eV/Å or for 150 steps, whichever comes first. A band starts with 5 to 9 images between its ends, and has springs of 1 eV/Å² and the improved tangent. FIRE moves it to 0.3 eV/Å or for 25 steps, and then, with its top image climbing and looser limits for the others, to 0.04 eV/Å or for 80 steps. A band that passes a resting place is split there. A top image that hasn't settled is then moved on its own, by BFGS. A hop is given up if its ends relax to other places, if over 0.12 eV/Å is left on its top image, or if an atom jumps over 2.2 Å between images. In a larger cell BFGS relaxes each form and saddle to 0.01 eV/Å or for 110 steps, with a saddle kept from moving along its band. Any band still running 120 minutes into the search is stopped, and so is any relaxation at 180 minutes.", "Fixed settings of DFT's correction of a hop: it takes up to 10 quasi-Newton steps, which start from the potential's force constants and move no atom over 0.2 Å. They end once the next is predicted to change the energy by under 0.02 eV, or 0.06 after the last that is allowed, and that change is added. A saddle whose first forces reach 0.15 eV/Å (rms) is also tested by a step off it, if any step is left. HSE06 takes its own such steps after the semilocal functional's, from that one's geometry and force constants wherever it has settled the cell.", "The remaining notes are on the crystal's structure and ground state.", "The gap in r²SCAN is typically 20 to 30% too narrow, by our tests."], "caution": "Some of these results are doubtful; see the notes after them.", "values": {"barrier_by_its_own_sites_alone_eV": 3.67, "path_crosses_the_crystal": "in all three directions", "hops_calculated_in_DFT": [{"between": "two Al sites", "length_Å": 5.46, "direction": "along ⟨100⟩", "saddle_above_the_lowest_form_eV": 3.67}], "neighbours_of_the_moving_ion": {"at_the_limiting_saddle": "3 P at 2.25 to 2.53 Å and 4 Ga at 2.87 to 3.09 Å", "nearest_other_atom_there": "P at 2.92 Å", "nearest_P_there_had_they_not_moved": "2.03 to 2.73 Å", "nearest_P_when_it_is_on_its_lattice_site": "4 at 2.36 Å"}, "size_correction_in_the_barrier_eV": -0.16, "by_the_learned_potential_alone": {"barrier_by_its_own_sites_alone_eV": 3.2, "energies_along_the_limiting_hop_without_size_correction_eV": [0.0, 0.1, 0.61, 2.13, 3.36, 3.32, 3.35, 2.59, 0.81, 0.1, 0.0], "limiting_hop_bows_by_Å": 0.0}}, "structure": {"cell": {"a": 5.46}, "sites": [["Ga", "3c", 0, 0.5, 0.5], ["Al", "1a", 0, 0, 0], ["P", "4e", 0.25, 0.25, 0.25]], "relaxed_in": "r²SCAN", "starting_structure": "an ordered model of a disordered alloy, made by putting other elements into a structure from the Materials Project or the Crystallography Open Database and relaxing it with the learned potential PET-OMat"}, "ground_state": {"method": "r²SCAN", "program": "dft", "energy_above_hull_meV_per_atom": 3, "magnetic_order": "none"}, "notes_on_the_results": {"notes": ["Only hops between Al's own sites were tried, and the limiting one is 5.46 Å long, while Ga has like sites 3.86 Å from them. A path by way of those is probably lower, so this needn't be Al's real barrier. In three zinc-blende alloys, an ion's barrier by such long hops was 1.7 to 2.3 times that by short ones, at a composition where it had most of the sites.", "The supercell has 64 atoms and repeats every 10.9 Å, with the crystal's lattice held. The vacancy is made by removing Al³⁺, against a uniform background charge, so no polaron goes with it. A real vacancy may take a lower charge than that. The lattice is r²SCAN's, and HSE06's own could give another barrier. PET-MAD was tried first, but didn't reach the saddle of a hop that might decide the barrier. The potential has no notion of charge, so its own energies may be those of another charge.", "For comparison, r²SCAN by the DFT code puts the limiting saddle 3.65 eV above the same form of the vacancy, with the same correction for the cell's size, where HSE06 has 3.67.", "On the vacancy and the saddle as r²SCAN had relaxed them, HSE06 found forces of 0.04 and 0.05 eV/Å (rms), so small that the gain from relaxing was only estimated.", "The potential's own barrier is rough, as any over 3 eV is, since a potential learns few cells that are so squeezed."]}, "run_times": {"this_property": ["HSE06 single point, 3 runs: from 7 s (8 atoms, 32 k-points) to 51 s (63 atoms, 1 k-point, charged cell) on 16 vCPUs (AMD EPYC), summing to 1.8 min.", "r²SCAN single point, 9 runs: from 5 s (8 atoms, 32 k-points) to 21 s (63 atoms, 1 k-point, charged cell) on 4 vCPUs, summing to 2.6 min.", "The learned potential PET-MAD, relaxations and nudged elastic bands for a vacancy's hops (63 atoms, at least 1 path, minima and saddles relaxed again with 255 atoms): 8.5 min on 16 vCPUs (Intel Xeon).", "The learned potential PET-OMat, relaxations and nudged elastic bands for a vacancy's hops (63 atoms, at least 1 path, minima and saddles relaxed again with 255 atoms): 4.4 min on 16 vCPUs (Intel Xeon).", "The learned potential PET-OMat, finite-difference Hessian to precondition DFT's steps, 2 runs (63 atoms): 25 to 29 s each on 4 vCPUs (Intel Xeon).", "Together these used 4.2 vCPU-hours."]}}